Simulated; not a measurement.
{"formula": "Ni8Zn2Sn", "space_group": "C2/m", "property": "orbital make-up of the electronic states", "method": {"name": "r²SCAN, with Löwdin's projections of the states", "program": "our DFT code", "known_error": "In our tests on 61 crystals, our DFT code and VASP agreed within 0.05 eV on a centre and 1 point on a share nine times in ten, but another choice of orbitals often changes a share by 10 to 60% of itself, and typically moves a centre by 0.1 eV, or by 0.3 for an early metal's d and 0.7 for a metal's p."}, "notes": ["Our DFT code projects the states on free atoms' orbitals, made orthogonal by Löwdin's method, and our own script averages over energy, so counts and shares are approximate.", "A shell's centre is the mean energy of the middle 80% of its filled states, over all its element's atoms, and its marks are the means around their 10% and 90% points. Its count includes its share of the bonds, so a formally empty shell has one too.", "In our tests against measurement (in arXiv:1505.05245 and arXiv:2007.11150), r²SCAN put the d states of Zn and Cd 1.6 to 3.2 eV too high.", "Energies are from the Fermi level, and states are counted down to −12 eV, or −17 for Zn 3d, Sn 5s and Sn 5p. A shell may have gaps between its marks, so its centre is a mean and needn't be a level. Weight in a distant band can pull a mark far out, and the centre too.", "Densities of states are of both spins, and are converged to about 5%, except beside narrow peaks and in dips. Those at the Fermi level are averaged over about 0.1 eV, so beside a steep edge they take in its tail.", "The rest of the states lies in shells that aren't named, such as most elements' outer s, or in no orbital, as between the atoms. Most metals' empty p shells aren't projected on, so their neighbours' counts and shares take in part of that weight.", "These states are calculated without spin–orbit coupling, which would split Sn 5p."], "caution": "The crystal's structure or ground state is in some doubt; see the notes after the results.", "values": {"filled_shells": {"Ni 3d": {"electrons_per_atom": 8.9, "centre_eV": -1.88, "lower_mark_eV": -3.6, "upper_mark_eV": -0.6}, "Zn 3d": {"electrons_per_atom": 10.0, "centre_eV": -7.42, "lower_mark_eV": -7.8, "upper_mark_eV": -6.8}, "Sn 5s": {"electrons_per_atom": 1.4, "centre_eV": -8.91, "lower_mark_eV": -10.8, "upper_mark_eV": -4.2}, "Sn 5p": {"electrons_per_atom": 3.1, "centre_eV": -4.59, "lower_mark_eV": -7.2, "upper_mark_eV": -1.8}}, "states_at_the_fermi_level_per_eV_per_atom": 0.72, "mean_states_per_eV_per_atom_in_ranges_from_the_fermi_level": {"−1.5 to 0 eV": 1.9, "−0.3 to 0 eV": 0.84, "0 to 0.3 eV": 0.74, "0 to 1.5 eV": 0.47}, "shares_at_the_fermi_level_percent": {"Ni 3d": 85, "Sn 5p": 3, "Sn 5s": 1, "the rest": 11}, "states_at_the_fermi_level_per_eV_per_atom_of_its_element": {"Ni 3d": 0.84, "Zn 3d": 0.012, "Sn 5s": 0.057, "Sn 5p": 0.23}}, "structure": {"cell": {"a": 12.899, "b": 3.64, "c": 5.656, "beta": 105.31}, "sites": [["Ni", "4i", 0.0919, 0, 0.4656], ["Ni", "4i", 0.1845, 0, 0.9109], ["Ni", "4i", 0.3585, 0, 0.8084], ["Ni", "4i", 0.4544, 0, 0.2849], ["Zn", "4i", 0.2746, 0, 0.3561], ["Sn", "2a", 0, 0, 0]], "relaxed_in": "r²SCAN", "starting_structure": "a calculated one from the Alexandria database"}, "ground_state": {"method": "r²SCAN", "program": "our DFT code", "energy_above_hull_meV_per_atom": 46, "magnetic_order": "ferromagnetic", "kind_of_order_is_decided_in_this_method": false}, "notes_on_the_results": {"notes": ["Within 1.5 eV of the Fermi level the density of states, per eV and atom and averaged over about 0.1 eV, is highest (2.60) at −0.95 eV. Within 1.5 eV of the Fermi level it is lowest (0.30) at the upper end of that range.", "The remaining notes are on the crystal's structure and ground state.", "The magnetic order is undecided, since the lowest states are too close to rank with confidence. DFT often gives a metal weak moments that the real one lacks, so this one's may not be real."]}, "run_times": {"this_property": ["Our DFT code, r²SCAN single point with density of states (11 atoms, 700 k-points, 4,332-point k-mesh for the density of states, spin-polarised): 3.3 min on 16 vCPUs (AMD EPYC)."]}}